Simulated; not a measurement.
{"formula": "Au2P3", "space_group": "C2/m", "property": "a calculation that gave no result", "of": {"calculation": "the Boltzmann equation for a metal", "settings": {"spin-orbit": true, "functional": "PBEsol"}}, "method": {"name": "An attempt at harmonic phonons and their coupling to the electrons by linear response in PBEsol, with spin–orbit coupling, and then at the Boltzmann equation", "program": "dft"}, "caution": "The crystal's structure or ground state is in some doubt; see the notes after the results.", "structure": {"cell": {"a": 5.892, "b": 14.453, "c": 4.736, "beta": 107.67}, "sites": [["Au", "4e", 0.25, 0.25, 0], ["Au", "4h", 0, 0.1099, 0.5], ["P", "4i", 0.318, 0, 0.0327], ["P", "8j", 0.1714, 0.378, 0.6789]], "relaxed_in": "r²SCAN", "starting_structure": "a measured one from the Crystallography Open Database"}, "ground_state": {"method": "r²SCAN", "program": "dft", "energy_above_hull_meV_per_atom": 0, "magnetic_order": "none"}, "notes_on_the_results": {"notes": ["It was stopped before it finished.", "The remaining notes are on the crystal's structure and ground state.", "The ground state's bands, in r²SCAN, touch or overlap only slightly, and that functional can close a real gap."]}, "run_times": {"this_calculation": ["PBEsol single point, 2 runs (10 atoms): 7 s (48 k-points) and 24 s (540 k-points) on 4 vCPUs (Intel Xeon).", "PBEsol relaxation (10 atoms, 240 k-points, 7 steps): 10 s on 16 vCPUs (AMD EPYC).", "PBEsol+SOC DFPT electron–phonon coupling with its ground state, Boltzmann resistivity and Eliashberg equations, unfinished (10 atoms, 162 k-points, 6-point q-mesh): 20 h on 60 vCPUs (Intel Xeon).", "Together these used 1200 vCPU-hours."]}}